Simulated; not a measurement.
{"material": "amorphous Si₅₀Sr₄₀Ca₁₀ oxynitride with 35% N", "family": "silicate glasses and oxynitrides", "design": {"base": "Si", "second": "Sr", "second_percent": 40, "third": "Ca", "third_percent": 10, "fourth": null, "fourth_percent": 0, "nitrogen": 35}, "nominal_atomic_percent": {"Ca": 4.39, "N": 19.63, "O": 36.45, "Si": 21.96, "Sr": 17.57}, "method": "One cell of this glass, which learned potentials quenched from the melt and DFT then relaxed. One cell's values scatter about the glass's. Springs kept the hot anions from pairing. So fast a quench leaves more disorder than a real glass has, and the composition may really crystallise or unmix. VASP then calculated the cells in r²SCAN+rVV10 at one k-point, without spin. A cell counts as relaxed if no force is over 0.15 eV/Å. A learned potential proposes how the ions follow a strain or a field, and directions in which it slides are pinned. That can leave one cell's modulus a fifth too high. The moduli are Voigt's averages, an upper bound. Neighbours are counted within 1.32 times the cation's usual distance to its three nearest anions, and their means are over the cations. The mean bond length averages each kind of bond's median. The formation energy is from the elements' crystals and molecules, whose runs had their own cutoff and k-meshes, with no correction. The electrons' responses are plain r²SCAN's. The spectrum is of independent electrons on a finer mesh, with the empty bands raised by HSE06's shift. Tauc's line is fitted where α is 30,000 to 200,000 per cm, and no gap is given where it ends well below the cells' lowest transitions. The index is at 633 nm, from ε∞ in a finite field, with that spectrum's dispersion.", "check_against_measurements": {"summary": "Against measurements on dense films and bulk glasses of oxides and oxynitrides, this method's mean error, and its root-mean-square error in a change, were: density 1% low and 5% (45 cases); Young's modulus 18% low and 21% (29 cases); index 1% high and 3% (34 cases); dielectric constant κ 3% low and 37% (76 cases); Tauc gap 13% low and 23% (31 cases, and 1 with no value). Over amorphous materials of all sorts, they were 1% high and 2% for 50 bond lengths, and 1% high and 13% for 53 coordination numbers. No formation energy or thermal conductivity was compared.", "properties": {"density": {"bar": "met", "least_change_taken_as_resolved": "12%"}, "Young's modulus": {"bar": "missed, with an error in a change of 21% (23% among films), against a bar of 11% and 64% for predicting no change", "least_change_taken_as_resolved": "26%"}, "refractive index": {"bar": "missed, with an error in a change of 4.1% among films, against a bar of 3.5% and 19% for predicting no change", "least_change_taken_as_resolved": "7%"}, "dielectric constant κ": {"bar": "missed, with an error in a change of 37% (45% among films), against a bar of 15% and 90% for predicting no change", "least_change_taken_as_resolved": "45%"}, "Tauc gap": {"bar": "missed, with an error in a change of 23%, against a bar of 9% and 39% for predicting no change", "least_change_taken_as_resolved": "26%"}, "mean bond length": {"bar": "missed, with an error in a change of 2.7% among films, against a bar of 2% and 22% for predicting no change", "least_change_taken_as_resolved": "4%"}, "mean coordination number": {"bar": "missed, with an error in a change of 13% (15% among films), against a bar of 10% and 69% for predicting no change", "least_change_taken_as_resolved": "17%"}}}, "atoms_in_the_cell": {"Ca": 5, "N": 20, "O": 37, "Si": 22, "Sr": 18}, "density_g_per_cm3": 3.696, "youngs_modulus_gpa": 94.98, "mean_coordination": 5.4, "mean_bond_length_angstrom": 2.263, "formation_energy_ev_per_atom": -2.531, "static_dielectric_constant": 12.906, "refractive_index": 1.815, "tauc_gap_ev": 4.51, "bulk_modulus_gpa": 75.605, "shear_modulus_gpa": 36.796, "electronic_dielectric_constant": 3.205, "hse06_gap_between_levels_at_gamma_ev": 3.693, "failures": [], "structure_from_the_learned_potential": {"cubic_cell_side_angstrom": 11.425, "positions_angstrom": {"Ca": [[8.498, 10.04, 4.062], [5.981, 1.933, 5.953], [8.773, 2.27, 0.067], [3.108, 6.129, 5.838], [8.244, 3.836, 3.894]], "N": [[10.745, 9.078, 6.989], [11.126, 6.422, 6.19], [9.144, 0.003, 6.225], [8.474, 1.156, 3.628], [10.488, 0.681, 1.561], [9.422, 4.315, 8.427], [6.303, 1.973, 10.105], [10.734, 1.926, 4.359], [8.306, 5.484, 6.1], [6.807, 3.706, 7.879], [4.208, 9.506, 1.323], [4.508, 8.701, 6.464], [8.508, 2.723, 6.02], [7.719, 4.308, 10.652], [5.085, 4.646, 9.514], [4.25, 2.982, 7.269], [11.418, 7.465, 8.974], [9.088, 7.645, 4.486], [0.766, 4.62, 9.259], [2.321, 4.759, 1.967]], "O": [[10.642, 2.663, 10.397], [8.755, 11.288, 10.908], [1.844, 7.883, 6.848], [10.054, 5.716, 10.605], [5.704, 11.348, 6.946], [7.621, 5.911, 2.867], [6.146, 7.924, 0.117], [3.741, 1.69, 4.957], [11.106, 2.475, 7.816], [6.875, 9.218, 5.564], [10.918, 9.849, 11.425], [0.953, 6.45, 11.276], [8.811, 9.832, 1.655], [2.066, 7.407, 2.902], [0.288, 0.026, 7.07], [4.637, 0.565, 0.188], [6.222, 2.556, 3.67], [4.998, 5.689, 6.932], [2.363, 9.858, 5.242], [10.954, 10.404, 4.607], [9.912, 7.021, 1.819], [4.151, 5.976, 3.82], [9.6, 3.134, 2.095], [6.849, 1.492, 1.325], [2.906, 0.356, 2.236], [10.026, 5.382, 3.916], [6.694, 9.369, 8.221], [1.807, 1.926, 6.564], [3.642, 7.835, 10.554], [2.319, 10.797, 11.238], [6.261, 11.196, 3.173], [4.903, 3.229, 0.809], [4.162, 6.716, 1.355], [2.787, 10.201, 7.949], [8.027, 6.71, 9.283], [2.496, 4.036, 5.336], [1.551, 1.101, 9.144]], "Si": [[8.716, 5.286, 9.694], [6.51, 3.636, 9.642], [5.139, 4.317, 7.814], [9.279, 1.423, 5.253], [8.311, 4.045, 7.088], [9.782, 10.797, 0.731], [9.063, 6.649, 3.109], [10.879, 3.566, 9.066], [10.599, 10.543, 6.203], [5.887, 9.707, 6.793], [6.89, 1.239, 2.995], [3.152, 2.736, 6.054], [2.904, 9.251, 6.67], [3.057, 6.135, 2.567], [4.54, 8.079, 0.452], [3.475, 10.991, 0.927], [0.171, 7.635, 7.314], [0.179, 6.076, 9.894], [0.859, 1.369, 7.746], [5.613, 1.922, 0.219], [9.961, 1.684, 2.822], [9.653, 6.244, 5.38]], "Sr": [[0.419, 8.253, 4.408], [3.827, 3.15, 3.021], [0.103, 3.877, 5.77], [8.52, 8.073, 7.314], [1.536, 8.538, 0.737], [1.425, 0.491, 4.332], [7.887, 0.359, 8.475], [0.96, 1.379, 0.083], [0.786, 9.975, 9.201], [6.657, 10.343, 0.738], [4.358, 9.968, 3.896], [6.275, 5.422, 0.918], [4.015, 0.68, 8.809], [9.224, 8.003, 11.173], [5.443, 7.301, 8.956], [2.971, 5.049, 10.894], [11.287, 4.981, 1.536], [6.283, 6.767, 4.983]]}}, "structure_relaxed_by_dft": {"cubic_cell_side_angstrom": 11.365, "positions_angstrom": {"Ca": [[8.475, 10.038, 4.105], [6.074, 1.952, 5.934], [8.662, 2.223, 0.049], [3.127, 6.108, 5.507], [8.221, 3.898, 3.795]], "N": [[10.738, 9.02, 7.032], [11.082, 6.359, 6.157], [9.112, 0.062, 6.198], [8.472, 1.219, 3.579], [10.465, 0.672, 1.505], [9.367, 4.373, 8.397], [6.263, 1.934, 9.993], [10.738, 1.93, 4.277], [8.221, 5.523, 6.056], [6.771, 3.694, 7.799], [4.055, 9.476, 1.436], [4.503, 8.653, 6.355], [8.568, 2.814, 5.939], [7.609, 4.273, 10.611], [5.006, 4.633, 9.397], [4.256, 2.902, 7.193], [0.029, 7.241, 8.932], [9.09, 7.66, 4.502], [0.556, 4.337, 9.76], [2.294, 4.579, 1.915]], "O": [[10.24, 2.147, 9.875], [8.614, 11.154, 10.923], [1.873, 7.771, 6.805], [9.882, 5.75, 10.694], [5.652, 11.284, 6.771], [7.782, 6.073, 2.597], [5.991, 7.888, 0.196], [3.864, 1.53, 4.886], [11.302, 2.71, 7.602], [6.925, 9.152, 5.583], [10.766, 9.684, 0.02], [0.947, 6.464, 11.31], [8.742, 9.793, 1.758], [2.133, 7.065, 3.239], [0.182, 0.062, 7.27], [4.586, 0.491, 0.125], [6.234, 2.614, 3.628], [4.92, 5.637, 6.778], [2.291, 9.806, 5.234], [10.92, 10.379, 4.663], [10.24, 7.223, 1.965], [4.38, 5.677, 3.549], [9.591, 3.135, 2.0], [6.774, 1.493, 1.291], [2.969, 0.511, 2.256], [10.001, 5.39, 3.891], [6.597, 9.355, 8.213], [1.884, 1.711, 6.394], [3.539, 8.025, 10.438], [2.126, 10.801, 11.321], [6.305, 11.174, 3.176], [4.805, 3.175, 0.692], [3.885, 6.692, 1.219], [2.798, 10.106, 7.91], [7.901, 6.695, 9.288], [2.589, 3.902, 5.201], [1.694, 1.233, 9.065]], "Si": [[8.61, 5.281, 9.696], [6.424, 3.619, 9.561], [5.085, 4.296, 7.702], [9.287, 1.47, 5.21], [8.275, 4.087, 7.034], [9.707, 10.707, 0.759], [9.186, 6.756, 3.08], [10.709, 3.438, 8.982], [10.559, 10.508, 6.268], [5.872, 9.653, 6.744], [6.892, 1.288, 2.96], [3.216, 2.593, 5.947], [2.89, 9.157, 6.622], [3.08, 5.925, 2.52], [4.369, 8.11, 0.455], [3.378, 10.967, 0.963], [0.203, 7.534, 7.307], [0.097, 5.973, 10.013], [0.938, 1.419, 7.679], [5.548, 1.866, 0.149], [9.95, 1.693, 2.755], [9.598, 6.243, 5.374]], "Sr": [[0.429, 8.223, 4.445], [3.823, 2.978, 2.925], [0.202, 3.906, 5.498], [8.483, 8.045, 7.374], [1.356, 8.463, 1.011], [1.38, 0.479, 4.197], [8.017, 0.428, 8.555], [0.898, 1.606, 11.307], [0.891, 9.826, 9.281], [6.56, 10.261, 0.832], [4.328, 10.352, 4.069], [6.105, 5.418, 0.964], [4.077, 0.638, 8.691], [9.002, 7.94, 11.3], [5.289, 7.301, 8.882], [2.895, 4.942, 10.827], [11.271, 4.977, 1.601], [6.282, 6.825, 4.882]]}}, "run_times": ["melt and quench on the learned potential PET-MAD-S 1.6 (with VASP's single points, to correct its pressure), 6 runs (100 to 103 atoms): 5,651 to 7,016 s each on 4 vCPUs (AMD EPYC, Intel Xeon).", "r²SCAN+rVV10 relaxation in VASP, 6 runs (100 to 103 atoms): 254 to 3,477 s each on 16 vCPUs (AMD EPYC, Intel Xeon).", "r²SCAN response to a field in VASP, 4 runs (100 to 103 atoms): 1,003 to 1,655 s each on 16 vCPUs (AMD EPYC, Intel Xeon).", "r²SCAN+rVV10 force constants in VASP, 4 runs (100 to 103 atoms): 551 to 1,159 s each on 16 vCPUs (AMD EPYC).", "r²SCAN+rVV10 elastic constants in VASP, 5 runs (100 to 103 atoms): 828 to 1,629 s each on 16 vCPUs (AMD EPYC, Intel Xeon).", "HSE06 levels in VASP, 4 runs (100 to 103 atoms): 247 to 321 s each on 16 vCPUs (AMD EPYC).", "r²SCAN optical spectrum in VASP, 4 runs (100 to 103 atoms): 569 to 967 s each on 16 vCPUs (AMD EPYC).", "r²SCAN+rVV10 elastic constants in VASP, with no result: 1,439 s on 16 vCPUs (Intel Xeon)."]}